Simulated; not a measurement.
{"formula": "Sr3Ga2N4", "space_group": "C2/c", "property": "effective masses", "method": {"name": "r²SCAN without spin–orbit coupling or phonons, as the bare bands' conductivity masses, averaged over each edge's carriers at 300 K", "program": "The DFT code and BoltzTraP2 26.3.1", "known_error": "In our tests against HSE06 with spin–orbit coupling, r²SCAN's mean masses were 8% off for the electrons of 12 semiconductors and 13% off for the holes of nine, which were mostly too light."}, "notes": ["A carrier's mass is the harmonic mean over directions.", "The distance to the next band is the least at one k-point, among the states within 0.1 eV of the edge.", "The remaining notes are on the crystal's structure and ground state.", "The gap in r²SCAN is typically 20 to 30% too narrow, by our tests."], "values": {"electron_mass_mₑ": 0.26, "electron_masses_by_direction_mₑ": {"along b": 0.23, "at 27° from c": 0.25, "at 2° from [101]": 0.31}, "electron_density_of_states_mass_mₑ": 0.25, "effective_density_of_conduction_states_at_300_K_per_cm3": 3.2e+18, "conduction_bottom_at": "Γ", "distance_to_the_next_conduction_band_eV": 0.36, "hole_mass_mₑ": 0.95, "hole_masses_by_direction_mₑ": {"at 2° from the normal to the ab plane": 0.4, "at 2° from a": 2.7, "along b": 3.4}, "hole_density_of_states_mass_mₑ": 1.4, "effective_density_of_valence_states_at_300_K_per_cm3": 4.1e+19, "valence_top_at": "Γ", "distance_to_the_next_valence_band_eV": 0.16}, "structure": {"cell": {"a": 11.239, "b": 8.712, "c": 5.76, "beta": 92.54}, "sites": [["Sr", "4e", 0, 0.1023, 0.25], ["Sr", "8f", 0.121, 0.3637, 0.5571], ["Ga", "8f", 0.2055, 0.1184, 0.9175], ["N", "8f", 0.1245, 0.3171, 0.0195], ["N", "8f", 0.1652, 0.073, 0.5866]], "relaxed_in": "r²SCAN", "starting_structure": "a calculated one from the Alexandria database"}, "ground_state": {"method": "r²SCAN", "program": "dft", "energy_above_hull_meV_per_atom": 12, "magnetic_order": "none"}, "notes_on_the_results": {"notes": ["The remaining notes are on the crystal's structure and ground state.", "The crystal lies 12 meV per atom above another structure of this formula, one from the Materials Project in space group Pnna."]}, "run_times": {"this_property": ["r²SCAN single point with band energies, 6 runs (18 atoms, 30 k-points): from 8 s (bands at 59 k-points) to 22 s (bands at 320 k-points) on 16 vCPUs (AMD EPYC), summing to 90 s.", "BoltzTraP2, band interpolation and Boltzmann transport (18 atoms, 6 bands, 644 irreducible k-points): 27 s on 4 vCPUs (Intel Xeon).", "Together these used 26 vCPU-minutes."]}}